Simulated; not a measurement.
{"formula": "NaThO(AsO4)", "space_group": "C2/c", "property": "Bader charges", "method": {"name": "r²SCAN, with Bader's analysis of the density", "program": "our DFT code", "known_error": "In our tests on over 100 crystals, our DFT code's and VASP's mean charges of an element differed by 0.01 e in the median, and by about 0.3 e at most, in perchlorates, where our DFT code's match a calculation with all the electrons."}, "notes": ["Sites are numbered by element in the order of the structure's list, and are given only where an element's atoms differ by 0.05 e or more.", "A Bader charge is not an oxidation state: in a salt it's usually smaller, and in an alloy it also counts how the atoms share the space.", "Our own script averages the atoms' charges, and gives any maximum of the density on a bond between two like atoms of a non-metal or metalloid to those atoms.", "The values leave out spin–orbit coupling.", "The remaining notes are on the crystal's structure and ground state.", "The gap in r²SCAN is typically 20 to 30% too narrow, by our tests.", "With spin–orbit coupling a gap in r²SCAN is usually too narrow, so it needn't be nearer the real one than the gap without."], "structure": {"cell": {"a": 7.867, "b": 9.329, "c": 8.144, "beta": 115.27}, "sites": [["Na", "4e", 0, 0.3291, 0.25], ["Th", "4a", 0, 0, 0], ["As", "4e", 0, 0.6582, 0.25], ["O", "4e", 0, 0.0874, 0.25], ["O", "8f", 0.0693, 0.237, 0.6204], ["O", "8f", 0.1732, 0.4533, 0.8834]], "relaxed_in": "r²SCAN", "starting_structure": "a calculated one from the Alexandria database"}, "values": {"mean_charges_e": {"Na": 0.9, "Th": 2.83, "As": 2.85, "O": -1.32}, "charges_of_unlike_sites_e": {"O1": -1.35, "O2": -1.3, "O3": -1.31}, "mean_basin_volumes_Å3": {"Na": 10.3, "Th": 18.7, "As": 8.1, "O": 19.5}}, "ground_state": {"method": "r²SCAN", "program": "our DFT code", "energy_above_hull_meV_per_atom": 90, "magnetic_order": "none"}, "run_times": {"this_property": ["Our DFT code, r²SCAN single point with Bader charges (16 atoms, 144 k-points): 13 s on 16 vCPUs (Intel Xeon)."]}}